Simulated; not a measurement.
{"formula": "TiSeO3F2", "space_group": "P2_1/c", "property": "refractive index and optical absorption", "method": {"name": "r²SCAN+rVV10 by independent particles, moved to HSE06's gap, without excitons, local fields, phonons or spin–orbit coupling", "program": "dft", "known_error": "In our tests on 54 crystals with direct gaps over 1.2 eV, it missed the refractive index measured below the gap by 3% on average, while Abbe numbers were about a quarter too high, and absorption near the edge was often only half the measured."}, "notes": ["Local fields would lower the index and the absorption most for light polarised perpendicular to its chains.", "The onsets share the error of HSE06's gap. In our tests on 35 oxides of early transition metals to which it gave over 4 eV, HSE06's gap was always wider than the measured one, mostly an edge of absorption, by 1.0 eV on average.", "Coordinates of k are in the reciprocal axes of the conventional cell.", "The remaining notes are on the crystal's structure and ground state.", "In a wide-gap oxide of Ti, V, Nb, Ta, Mo or W, the gap in r²SCAN+rVV10 is typically 0 to 15% below the measured edge of absorption, by our tests."], "structure": {"cell": {"a": 6.524, "b": 7.309, "c": 17.319, "beta": 112.12}, "sites": [["Ti", "4e", 0.1171, 0.1015, 0.372], ["Ti", "4e", 0.1216, 0.5792, 0.3723], ["Se", "4e", 0.3387, 0.1592, 0.642], ["Se", "4e", 0.4448, 0.6614, 0.6433], ["O", "4e", 0.052, 0.1589, 0.8732], ["O", "4e", 0.1656, 0.1622, 0.1292], ["O", "4e", 0.1828, 0.5209, 0.1466], ["O", "4e", 0.394, 0.52, 0.3547], ["O", "4e", 0.4074, 0.1585, 0.3678], ["O", "4e", 0.4772, 0.6793, 0.7511], ["F", "4e", 0.0168, 0.0972, 0.2494], ["F", "4e", 0.1953, 0.6586, 0.8603], ["F", "4e", 0.2175, 0.0629, 0.4828], ["F", "4e", 0.2649, 0.6093, 0.4833]], "relaxed_in": "r²SCAN+rVV10", "starting_structure": "a guess, made by putting other elements into another crystal's structure, and relaxing or resizing it with learned potentials"}, "values": {"refractive_index_at_long_wavelengths": 1.92, "electronic_permittivity": 3.7, "refractive_index_at_589_nm": 1.98, "refractive_index_at_589_nm_by_polarisation": {"at 26° from c": 1.92, "at 48° from a": 1.93, "along b": 2.08}, "birefringence_at_long_wavelengths": 0.142, "birefringence_at_589_nm": 0.157, "abbe_number": 23, "onset_of_direct_absorption_at_1_per_μm_eV": 4.46, "onset_above_band_gap_eV": 0.03, "onset_of_direct_absorption_at_10_per_μm_eV": 4.82, "direct_absorption_at_589_nm_per_μm": 0, "efficiency_of_an_ideal_solar_cell_0.5_μm_thick_by_direct_absorption_percent": 0.0}, "ground_state": {"method": "r²SCAN+rVV10", "program": "dft", "energy_above_hull_meV_per_atom": 0, "magnetic_order": "none"}, "notes_on_the_results": {"notes": ["Every transition is moved up by 1.07 eV, which makes the least direct gap 4.46 eV, as in HSE06. The band gap in HSE06 is 4.44 eV, and without phonons nothing is absorbed between the two.", "The transition across r²SCAN+rVV10's least direct gap, at a point near k = (0.42, 0, −0.33), is weak: its Kane energy 2|p|²/m is 0.45 eV, as a mean over polarisations. That is summed over the 4 transitions within about 0.03 eV of the lowest. The first transition at that point whose mean Kane energy is 1 eV or more lies 0.35 eV higher.", "Some polarisation reaches 1 per μm at 4.46 eV, and at 4.66 eV all of them do, a spread of 0.20 eV. The first polarisation lies along b and the last at 11° from c, 90° apart.", "Up to 11 eV, the mean ε₂, smoothed by 0.1 eV, has peaks of 5.5 at 5.2 eV, 4.7 at 6.3 eV and 3.9 at 7.7 eV."]}, "run_times": {"this_property": ["HSE06 single point with band energies (56 atoms, 8 k-points, bands at 7 k-points): 48 s on 32 vCPUs (Intel Xeon).", "r²SCAN+rVV10 single point with independent-particle optics (56 atoms, 24 k-points, 12-point k-mesh for the optics, 444 bands, k·p interpolation between the k-points): 64 s on 16 vCPUs (Intel Xeon).", "r²SCAN+rVV10 single point with independent-particle optics (56 atoms, 24 k-points, 1 k-point for the optics, 127 empty bands): 81 s on 16 vCPUs (Intel Xeon).", "Together these used 64 vCPU-minutes."]}}